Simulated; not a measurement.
{"formula": "K2MnI2Br2", "space_group": "C2/m", "property": "relaxed structure and formation energy", "method": {"name": "r²SCAN+U+rVV10 (U = 1.7 eV on Mn)", "program": "dft", "known_error": "On oxides and halides with a U in our tests, it missed measured formation enthalpies by 0.03 eV per atom and volumes by 2% on average. Its competing phases and elements may have used any of our builds. Put on one zero, their energies agreed within 0.13 meV per atom in nine of ten, but about one magnetic run in fifty ended in another state."}, "notes": ["A learned potential took the relaxation's first steps, and DFT finished it. No distortion of lower symmetry was looked for, except any that an order of spins or orbitals brings, so the crystal may be unstable against one.", "The values with spin–orbit coupling rest on a further run, with no atom moved and the spins started along c. All the others leave it out.", "The hull is built from a list of measured and predicted phases of these elements, in the same method. Most of those were relaxed by a learned potential and then loosely by DFT, which in a few left the potential's cell as it was.", "The energies of the metals with a U, and of O₂, F₂ and Cl₂, each have a shift that is fitted to measured formation enthalpies.", "The formation energy is relative to bcc K, Mn's fitted energy, solid I₂ and solid Br₂.", "Our list of phases has no other structure of this formula, so none was compared.", "Its gap is called direct or indirect in the zone of the magnetic cell, which is twice as large as the crystal's primitive cell and folds its bands.", "In our tests on five chlorides and bromides, the gap in r²SCAN with a U was up to 1.5 eV too narrow.", "With spin–orbit coupling a gap in r²SCAN+U+rVV10 is usually too narrow, so it needn't be nearer the real one than the gap without.", "r²SCAN+U+rVV10 can choose the wrong magnetic order, or give one to a crystal that really has none."], "values": {"formation_energy_eV_per_atom": -1.463, "energy_above_hull_meV_per_atom": 52, "band_gap_eV": 3.62, "gap_is_direct": false, "least_direct_gap_eV": 3.68, "density_g_per_cm3": 3.7, "volume_Å3_per_atom": 35.09, "magnetic_order": "antiferromagnetic", "kind_of_order_is_decided_in_this_method": true, "net_moment_μB_per_formula_unit": 0.0, "formation_energy_with_spin_orbit_eV_per_atom": -1.453, "band_gap_with_spin_orbit_eV": 3.49, "dimensions_of_bonding": 3, "is_polar": false, "nearest_neighbours_Å": {"Mn–Br": 2.58, "Mn–I": 3.01, "K–Br": 3.17}, "neighbours": {"K": "3 Br (2 at 3.17 and 1 at 3.30 Å) and 4 I (2 at 3.63 and 2 at 3.71 Å)", "Mn": "2 Br at 2.58 Å (180° apart) and 4 I at 3.01 Å [MnBr₂I₄ octahedron]", "I": "2 Mn at 3.01 Å (93° apart) and 4 K (2 at 3.63 and 2 at 3.71 Å)", "Br": "1 Mn at 2.58 Å and 3 K (2 at 3.17 and 1 at 3.30 Å)"}, "lowest_mixture_of_other_formulas": [{"formula": "KMnBr3", "space_group": "Pnma", "share_of_atoms": 0.476, "formation_energy_eV_per_atom": -1.572, "structure_is_from": "the Materials Project"}, {"formula": "KI", "space_group": "Fm-3m", "share_of_atoms": 0.286, "formation_energy_eV_per_atom": -1.693, "structure_is_from": "the Materials Project"}, {"formula": "KMnI3", "space_group": "Pnma", "share_of_atoms": 0.238, "formation_energy_eV_per_atom": -1.186, "structure_is_by_analogy": true}], "energy_above_that_mixture_meV_per_atom": 52}, "structure": {"cell": {"a": 16.08, "b": 4.369, "c": 8.055, "beta": 119.77}, "sites": [["K", "4i", 0.153, 0, 0.6133], ["Mn", "2a", 0, 0, 0], ["I", "4i", 0.4747, 0, 0.2286], ["Br", "4i", 0.1823, 0, 0.2353]], "relaxed_in": "r²SCAN+U+rVV10 (U = 1.7 eV on Mn)", "before_relaxation": {"source": "a calculated one from the Alexandria database", "space_group": "C2/m", "cell": {"a": 16.365, "b": 4.449, "c": 8.155, "beta": 119.59}, "sites": [["K", "4i", 0.1557, 0, 0.6178], ["Mn", "2a", 0, 0, 0], ["I", "4i", 0.4762, 0, 0.2271], ["Br", "4i", 0.1782, 0, 0.229]]}}, "notes_on_the_results": {"notes": ["Through its 4 I and 2 Br, Mn shares edges with 2 Mn. That count leaves out K.", "Occupations of the d shells' natural orbitals, out of 1 for each spin, with U = 1.7 eV on Mn: Mn, majority 1.00 × 4, 0.99 and minority 0.12, 0.08, 0.03 × 2, 0.02."]}, "run_times": {"relaxation_and_ground_state": ["The learned potential PET-OMat, first guess at the structure, which DFT may not use (7 atoms): 12 s on 4 vCPUs (AMD EPYC).", "r²SCAN+U+rVV10 single point, 7 runs (spin-polarised): from 9 s (7 atoms, 48 k-points, light settings) to 23 s (7 atoms, 72 k-points, light settings) on 4 vCPUs (Intel Xeon), summing to 2.1 min.", "r²SCAN+U+rVV10 single point, 4 runs (14 atoms, spin-polarised, light settings): from 7 s (32 k-points) to 10 s (30 k-points) on 16 vCPUs (Intel Xeon), summing to 34 s.", "r²SCAN+U+rVV10 relaxation, 4 runs (spin-polarised): from 10 s (7 atoms, 45 k-points, 6 steps) to 40 s (14 atoms, 96 k-points, 2 steps) on 16 vCPUs (Intel Xeon), summing to 1.7 min.", "r²SCAN+U+rVV10 single point with band energies, 4 runs (14 atoms, spin-polarised): from 13 s (3×3×3 k-mesh, bands at 10 k-points) to 64 s (96 k-points, bands at 119 k-points) on 16 vCPUs (Intel Xeon), summing to 2.4 min.", "r²SCAN+U+rVV10+SOC single point with band energies, 2 runs (14 atoms, 3×3×3 k-mesh): 52 s (bands at 10 k-points) and 71 s (with a search for the band edges over many further k-points) on 16 vCPUs (Intel Xeon).", "Together these used 1.9 vCPU-hours."]}}